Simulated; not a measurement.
{"formula": "TiS2", "space_group": "P6_3mc", "property": "one free layer's structure and bands, and the energy to peel it off the crystal", "method": {"name": "r²SCAN+rVV10, with HSE06 for the gap that is marked so", "program": "dft", "known_error": "In our tests its exfoliation energies lay within the wide scatter of measurements for three crystals and 35% under the one measurement for a fourth, the gaps of 11 monolayers were on average a fifth narrower than tunnelling spectra give on a substrate (which itself narrows them), and the ionisation energies of three dichalcogenides were within 0.15 eV of the usual values on a substrate, so that with the narrow gaps their affinities came out 0.4 to 0.6 eV too large, while wide-gap BN's ionisation energy was 1.5 eV too small. Those tests were all without HSE06."}, "notes": ["The layer's values leave out spin–orbit coupling.", "The shortest contact between the crystal's layers is S–S.", "The layer was relaxed with about 14 Å of vacuum between its images, keeping its symmetry, and wasn't tested for distortions or unstable vibrations. Its cell is converged to about 0.3% by its stress, with any steps made between relaxations in fixed cells.", "The space group and the ground state are the bulk crystal's, as are the sizes of the errors in the later notes, though their warnings about the method hold for the layer too."], "caution": "Some of these results are doubtful; see the notes after them.", "values": {"exfoliation_energy_meV_per_Å2": 19.5, "exfoliation_energy_meV_per_atom": 66, "layer_band_gap_eV": 0.29, "layer_gap_is_direct": false, "layer_least_direct_gap_eV": 0.62, "layer_valence_top_at": "Γ", "layer_conduction_bottom_at": "M", "layer_band_gap_hse06_eV": 0.79, "layer_ionisation_energy_eV": 6.08, "layer_electron_affinity_eV": 5.79, "layer_magnetic_order": "none", "layer_thickness_between_outermost_nuclei_Å": 2.81, "layer_strain_when_freed_percent": 0.0, "layer_spacing_in_the_crystal_Å": 5.85, "shortest_contact_between_layers_Å": 3.62}, "structure": {"free_layer": {"layer_group_in_its_standard_setting": "p-3m1", "cell": {"a": 3.411, "b": 3.411, "gamma": 120.0}, "columns": ["element", "x", "y", "height_Å"], "atoms": [["Ti", 0.0, 0.0, 0.0], ["S", 0.6667, 0.3333, -1.406], ["S", 0.3333, 0.6667, 1.406]], "relaxed_in": "r²SCAN+rVV10"}, "bulk_crystal": {"cell": {"a": 3.411, "c": 11.697}, "sites": [["Ti", "2b", "1/3", "2/3", 0], ["S", "2a", 0, 0, 0.1205], ["S", "2b", "1/3", "2/3", 0.3801]], "relaxed_in": "r²SCAN+rVV10", "starting_structure": "a calculated one from the Open Quantum Materials Database"}}, "ground_state": {"method": "r²SCAN+rVV10", "program": "dft", "energy_above_hull_meV_per_atom": 6, "magnetic_order": "none"}, "notes_on_the_results": {"notes": ["Where the edges lie is less sure than the gap, since other valleys may come close.", "In HSE06, by the DFT code, at the same positions and without spin–orbit coupling, the layer's gap is 0.79 eV, indirect by 0.39 eV. The crystal's gap in HSE06 is 0.72 eV.", "The remaining notes are on the crystal's structure and ground state.", "The crystal lies 6 meV per atom above another structure of this formula, one from the Materials Project in space group P-3m1.", "In r²SCAN+rVV10, a gap as narrow as this crystal's is often half the real one, or less."]}, "run_times": {"this_property": ["r²SCAN+rVV10 single point, 3 runs: from 7 s (3 atoms, 81 k-points, cell with vacuum) to 11 s (6 atoms, 324 k-points) on 4 vCPUs (AMD EPYC), summing to 26 s.", "r²SCAN+rVV10 single point (6 atoms, 324 k-points): 11 s on 16 vCPUs (AMD EPYC).", "r²SCAN+rVV10 relaxation in a fixed cell, 2 runs (3 atoms, 81 k-points, cell with vacuum): 7 s (3 steps) and 8 s (2 steps) on 4 vCPUs (AMD EPYC).", "r²SCAN+rVV10 single point with band energies, 2 runs (3 atoms, 81 k-points, cell with vacuum): 7 s (bands at 22 k-points) and 12 s (bands at 103 k-points) on 4 vCPUs (AMD EPYC).", "HSE06 single point with band energies, 2 runs: 16 s (3 atoms, 144 k-points, bands at 2 k-points) and 17 s (6 atoms, 192 k-points, bands at 1 k-point) on 16 vCPUs (AMD EPYC).", "HSE06 single point, 2 runs: 21 s (6 atoms, 192 k-points) and 42 s (3 atoms, 144 k-points) on 16 vCPUs (AMD EPYC).", "Together these used 33 vCPU-minutes."]}}